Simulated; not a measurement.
{"formula": "Sc2AuSe", "space_group": "Cmcm", "property": "orbital make-up of the electronic states", "method": {"name": "r²SCAN, with Löwdin's projections of the states", "program": "our DFT code", "known_error": "In our tests on 61 crystals, our DFT code and VASP agreed within 0.05 eV on a centre and 1 point on a share nine times in ten, but another choice of orbitals often changes a share by 10 to 60% of itself, and typically moves a centre by 0.1 eV, or by 0.3 for an early metal's d and 0.7 for a metal's p."}, "notes": ["Our DFT code projects the states on free atoms' orbitals, made orthogonal by Löwdin's method, and our own script averages over energy, so counts and shares are approximate.", "A shell's centre is the mean energy of the middle 80% of its filled states, over all its element's atoms, and its marks are the means around their 10% and 90% points. Its count includes its share of the bonds, so a formally empty shell has one too.", "Energies are from the Fermi level, and states are counted down to −12 eV, or −17 for Sc 3d and Se 4p. A shell may have gaps between its marks, so its centre is a mean and needn't be a level. Weight in a distant band can pull a mark far out, and the centre too.", "Densities of states are of both spins, and are converged to about 5%, except beside narrow peaks and in dips. Those at the Fermi level are averaged over about 0.1 eV, so beside a steep edge they take in its tail.", "The rest of the states lies in shells that aren't named, such as most elements' outer s, or in no orbital, as between the atoms. Most metals' empty p shells aren't projected on, so their neighbours' counts and shares take in part of that weight.", "The d shell of Sc is wide enough to take in part of the neighbours' states, so its weight in the filled states and at the Fermi level can be too high.", "These states are calculated without spin–orbit coupling, which would split Au 5d and Se 4p."], "values": {"filled_shells": {"Sc 3d": {"electrons_per_atom": 1.9, "centre_eV": -2.62, "lower_mark_eV": -6.6, "upper_mark_eV": -0.3}, "Au 5d": {"electrons_per_atom": 9.5, "centre_eV": -5.32, "lower_mark_eV": -6.2, "upper_mark_eV": -4.3}, "Se 4p": {"electrons_per_atom": 4.8, "centre_eV": -4.85, "lower_mark_eV": -6.3, "upper_mark_eV": -3.5}}, "states_at_the_fermi_level_per_eV_per_atom": 0.46, "mean_states_per_eV_per_atom_in_ranges_from_the_fermi_level": {"−1.5 to 0 eV": 0.46, "−0.3 to 0 eV": 0.46, "0 to 0.3 eV": 0.5, "0 to 1.5 eV": 0.98}, "shares_at_the_fermi_level_percent": {"Sc 3d": 79, "Au 5d": 4, "Se 4p": 2, "the rest": 15}, "states_at_the_fermi_level_per_eV_per_atom_of_its_element": {"Sc 3d": 0.73, "Au 5d": 0.068, "Se 4p": 0.043}}, "structure": {"cell": {"a": 3.753, "b": 21.577, "c": 4.043}, "sites": [["Sc", "4c", 0, 0.066, 0.25], ["Sc", "4c", 0, 0.3221, 0.25], ["Au", "4c", 0, 0.4523, 0.25], ["Se", "4c", 0, 0.1927, 0.25]], "relaxed_in": "r²SCAN", "starting_structure": "a calculated one from the Alexandria database"}, "ground_state": {"method": "r²SCAN", "program": "our DFT code", "energy_above_hull_meV_per_atom": 4, "magnetic_order": "none"}, "notes_on_the_results": {"notes": ["Within 1.5 eV of the Fermi level the density of states, per eV and atom and averaged over about 0.1 eV, is highest (1.45) at +1.30 eV. Within 1.5 eV of the Fermi level it is lowest (0.13) at the lower end of that range."]}, "run_times": {"this_property": ["Our DFT code, r²SCAN single point with density of states (8 atoms, 900 k-points, 5,184-point k-mesh for the density of states): 49 s on 16 vCPUs (AMD EPYC)."]}}